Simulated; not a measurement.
{"material": "amorphous Ti₅₀Al₅₀", "nominal_atomic_percent": {"Al": 50, "Ti": 50}, "how_its_cells_were_made": "The learned potential PET-MAD-S 1.6 cooled 6 melts of about 100 atoms (starting temperature 1900 to 2400 K) at 61 to 230 K/ps, with its pressure corrected to DFT's, to 45% of their starting temperature, and then to 300 K in a few ps. VASP, in r²SCAN at one k-point, without spin, then relaxed each glass's atoms and volume at 0 K. So fast a quench leaves more disorder than a real glass has, and the composition may really crystallise or unmix.", "cell": "Number 5 of 6. One cell's values scatter about the glass's.", "atoms_in_the_cell": {"Al": 50, "Ti": 50}, "structure": {"method": "A learned potential's quench, relaxed in r²SCAN by VASP.", "cubic_cell_side_angstrom": 11.843, "positions_angstrom": {"Al": [[4.81, 10.16, 0.03], [1.71, 10.94, 6.06], [8.49, 2.69, 5.28], [3.17, 2.12, 5.9], [5.97, 6.45, 9.73], [1.5, 4.46, 9.08], [6.01, 5.81, 2.9], [1.31, 11.78, 0.84], [7.34, 0.48, 3.98], [5.94, 8.51, 8.06], [8.2, 11.02, 10.67], [9.04, 4.77, 10.42], [2.74, 6.72, 4.93], [4.89, 10.66, 2.92], [2.22, 2.49, 1.76], [11.67, 1.38, 2.41], [11.55, 9.61, 0.95], [9.44, 7.45, 10.21], [11.73, 5.02, 11.07], [10.5, 3.06, 0.46], [0.71, 1.33, 5.24], [4.05, 4.82, 9.63], [4.77, 4.23, 4.94], [5.2, 5.58, 0.36], [7.94, 4.11, 1.0], [1.27, 9.49, 8.24], [8.62, 9.09, 0.75], [4.27, 3.94, 2.24], [4.05, 9.77, 9.37], [2.81, 9.48, 4.23], [10.16, 6.23, 1.03], [3.17, 4.67, 7.01], [7.29, 9.77, 3.3], [3.99, 2.72, 11.33], [3.72, 7.74, 11.53], [0.17, 8.66, 5.42], [0.55, 7.3, 9.69], [6.12, 2.21, 1.02], [3.92, 11.81, 7.3], [9.45, 0.52, 8.97], [7.3, 8.12, 5.9], [8.23, 0.19, 6.65], [9.96, 4.65, 6.01], [10.64, 8.14, 7.78], [7.88, 7.34, 3.37], [10.1, 0.59, 4.64], [2.99, 0.29, 10.1], [11.11, 3.27, 4.15], [6.7, 1.89, 8.68], [1.07, 7.95, 3.01]], "Ti": [[7.0, 11.54, 1.17], [0.04, 5.88, 4.38], [10.77, 5.4, 8.39], [3.31, 6.59, 2.2], [1.77, 9.7, 10.93], [1.34, 1.35, 8.02], [0.24, 0.04, 9.68], [10.31, 8.28, 3.01], [8.47, 9.64, 8.05], [5.85, 8.18, 1.51], [5.0, 6.61, 6.51], [9.34, 9.84, 5.07], [6.78, 3.26, 3.45], [7.27, 5.34, 5.42], [10.96, 2.79, 9.58], [9.14, 4.99, 3.31], [9.7, 7.11, 5.48], [1.04, 7.26, 0.49], [5.13, 8.16, 4.2], [10.94, 10.97, 7.04], [10.48, 0.33, 11.82], [10.58, 2.01, 6.97], [6.77, 8.87, 10.56], [6.29, 11.14, 8.52], [8.08, 6.36, 7.97], [5.87, 4.34, 7.67], [8.58, 3.56, 8.03], [1.22, 2.34, 11.11], [6.43, 3.85, 10.42], [0.71, 3.73, 6.6], [8.24, 1.9, 11.14], [9.0, 2.01, 2.42], [0.44, 4.67, 1.94], [5.93, 1.77, 6.09], [3.92, 0.5, 1.03], [7.63, 6.6, 0.26], [3.96, 2.36, 8.58], [2.06, 3.9, 4.12], [0.22, 10.67, 3.58], [5.65, 0.64, 10.75], [9.52, 11.07, 2.39], [2.51, 0.27, 3.46], [4.68, 1.62, 3.55], [10.81, 9.83, 9.96], [3.6, 8.93, 6.67], [2.52, 4.97, 0.02], [5.94, 10.54, 5.74], [3.2, 7.25, 8.8], [1.1, 6.54, 7.06], [2.67, 9.53, 1.62]]}}, "density": {"method": "The volume that VASP's r²SCAN gave after the learned potential's quench.", "known_error": "Against 31 measured amorphous metals it was 3% high on average, and its root-mean-square error in a change was 9%.", "g_per_cm3": 3.74}, "resistivity": {"method": "Calculated by the Kubo–Greenwood formula, in r²SCAN without spin, by our plane-wave PAW DFT code, at 500 eV on a shifted 3×3×3 mesh. The formula's delta function is broadened to a half-width of 0.1 eV at 1/e of its height. The conductivity is averaged over the axes. The structure is VASP's relaxed one, with no thermal motion, so the temperature enters only by the Fermi function. Spin–orbit coupling, localisation beyond the cell, and a real sample's impurities, voids and surfaces are left out.", "known_error": "It narrowly missed our bar on 93 measured amorphous metals with under 40% of Mn, Fe and Co. It was about 10% low on average, and the root-mean-square error of the logarithm was 26% (32% among films), against 53% for one constant. By a split made afterwards, the 71 that are based on transition metals give 21% against 28%, with 83% of clearly different pairs in the right order, where our bar is 85%. All ten that measure over 300 µΩ cm came out at 0.4 to 0.7 of that. Only one of the 93 held nitrogen, and none was a boride or phosphide of an early transition metal.", "cautions": ["Some of these results are doubtful; see the notes after them."], "at_300_k_microohm_cm": 218.0, "at_other_broadenings_microohm_cm": {"0.05 eV": 233.0, "0.2 eV": 204.0, "0.4 eV": 190.0}, "notes_on_the_results": {"cautions": ["In this cell, the program found no broadening at which the conductivity is level at 300 K.", "The ten checked alloys that were calculated at over 200 µΩ cm came out at 0.5 to 1.4 of their measured values, and mostly too low."]}}, "density_of_states": {"method": "Our sums over the same levels, in r²SCAN without spin, by our plane-wave PAW DFT code, each broadened by exp(−x²/s²) with s = 0.15 eV, and counting both spins.", "known_error": "It wasn't checked against measurements. A measured Sommerfeld coefficient is larger than the bare one, by the electrons' coupling to vibrations and spins.", "at_the_fermi_level_per_ev_and_atom": 0.79}, "run_times": ["r²SCAN ground state and Kubo–Greenwood sums in our DFT code (100 atoms): 164 s on 16 vCPUs (AMD EPYC)."]}